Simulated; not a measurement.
{"formula": "CsKFe2I8", "space_group": "C2/m", "property": "electric field gradients and quadrupole couplings", "method": {"name": "r²SCAN+U+rVV10 (U = 2.5 eV on Fe)", "program": "dft", "known_error": "In our tests on 74 crystals, none a known magnet or with a U, 83 quadrupole couplings lay typically 10% from the measured ones, but small ones can be far off, and in four salts with nearly degenerate d orbitals Fe's Mössbauer splittings were mostly 1.6 to 3 times too large."}, "notes": ["The gradients are for atoms at rest. Vzz is the tensor's principal value of largest size. A coupling is the size of eQVzz/h, for the isotope's tabulated quadrupole moment Q (Stone, IAEA, INDC(NDS)-0833, 2021). A site's number counts its element's sites in the structure's order.", "Spin–orbit coupling is left out, which can move the gradients at and beside I. In our tests it moved some heavy elements' by next to nothing, and Bi's in Bi₂Se₃ by over half.", "The gradients are those of the magnetic state, whose order, uneven filling of the orbitals or slight distortion can give a site a gradient or an asymmetry that the structure's symmetry forbids. Where it makes a site's atoms differ, the largest is given. An NQR line leaves out the hyperfine field of that order, which would split it.", "The remaining notes are on the crystal's structure and ground state.", "In our tests on five chlorides and bromides, the gap in r²SCAN with a U was up to 1.5 eV too narrow.", "With spin–orbit coupling a gap in r²SCAN+U+rVV10 is usually too narrow, so it needn't be nearer the real one than the gap without.", "r²SCAN+U+rVV10 can choose the wrong magnetic order, or give one to a crystal that really has none."], "caution": "The crystal's structure or ground state is in some doubt; see the notes after the results.", "values": {"sites": {"Cs": {"Vzz_1e21_V_per_m2": -5.78, "asymmetry": 0.04, "isotope": "133Cs", "quadrupole_coupling_size_MHz": 0.479, "highest_NQR_line_MHz": 0.103}, "K": {"Vzz_1e21_V_per_m2": 1.69, "asymmetry": 0.75, "isotope": "39K", "quadrupole_coupling_size_MHz": 2.46, "highest_NQR_line_MHz": 1.34}, "Fe": {"Vzz_1e21_V_per_m2": -1.32, "asymmetry": 0.78}, "I1": {"Vzz_1e21_V_per_m2": 33.6, "asymmetry": 0.08, "Vzz_axis": "towards a neighbouring Fe", "isotope": "127I", "quadrupole_coupling_size_MHz": 559, "highest_NQR_line_MHz": 168}, "I2": {"Vzz_1e21_V_per_m2": 29.8, "asymmetry": 0.01, "Vzz_axis": "towards a neighbouring Fe", "isotope": "127I", "quadrupole_coupling_size_MHz": 496, "highest_NQR_line_MHz": 149}, "I3": {"Vzz_1e21_V_per_m2": 33.4, "asymmetry": 0.16, "Vzz_axis": "towards a neighbouring Fe", "isotope": "127I", "quadrupole_coupling_size_MHz": 556, "highest_NQR_line_MHz": 166}}}, "structure": {"cell": {"a": 14.183, "b": 8.008, "c": 11.819, "beta": 125.98}, "sites": [["Cs", "2a", 0, 0, 0], ["K", "2d", 0, 0.5, 0.5], ["Fe", "4i", 0.2278, 0, 0.7903], ["I", "4i", 0.0118, 0, 0.6871], ["I", "4i", 0.3636, 0, 0.0573], ["I", "8j", 0.238, 0.2481, 0.3163]], "relaxed_in": "r²SCAN+U+rVV10 (U = 2.5 eV on Fe)", "starting_structure": "a calculated one from the Alexandria database"}, "ground_state": {"method": "r²SCAN+U+rVV10", "program": "dft", "energy_above_hull_meV_per_atom": 72, "magnetic_order": "antiferromagnetic"}, "notes_on_the_results": {"notes": ["By Löwdin's projections, I1's p orbital along the axis of Vzz holds 1.65 electrons, and the two across it 1.87 each on average; I2's p orbital along the axis of Vzz holds 1.69 electrons, and the two across it 1.88 each on average; I3's p orbital along the axis of Vzz holds 1.67 electrons, and the two across it 1.88 each on average. These counts move charge from anions to cations, so they compare only between sites with like neighbours, and to about 0.03 electron. In our tests such counts followed large changes of a gradient, but not always those of about 10%.", "The remaining notes are on the crystal's structure and ground state.", "The crystal's relaxation began in space group P-3m1 with 12 atoms in the primitive cell, and didn't keep that symmetry.", "The ground state's band edges weren't searched for again with spin–orbit coupling, so its gap with that may be too wide."]}, "run_times": {"this_property": ["r²SCAN+U+rVV10 single point with electric field gradients (24 atoms, 36 k-points, spin-polarised): 4.2 min on 16 vCPUs (Intel Xeon).", "r²SCAN+U+rVV10 single point (24 atoms, 36 k-points, spin-polarised): 3.3 min on 16 vCPUs (Intel Xeon).", "Together these used 2.0 vCPU-hours."]}}